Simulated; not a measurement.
{"formula": "La2Pd4Zn3Ga", "space_group": "P-4m2", "property": "electric field gradients and quadrupole couplings", "method": {"name": "r²SCAN", "program": "our DFT code", "known_error": "In our tests on 74 crystals, 83 quadrupole couplings of various elements lay typically 10% from the measured ones, and within 25% four times in five, though small ones can be far off."}, "notes": ["The gradients are for atoms at rest. Vzz is the tensor's principal value of largest size. A coupling is the size of eQVzz/h, for the isotope's tabulated quadrupole moment Q (Stone, IAEA, INDC(NDS)-0833, 2021). A site's number counts its element's sites in the structure's order."], "caution": "Some of these results are doubtful; see the notes after them.", "structure": {"cell": {"a": 4.319, "c": 10.378}, "sites": [["La", "2g", 0, 0.5, 0.2477], ["Pd", "1a", 0, 0, 0], ["Pd", "1b", 0.5, 0.5, 0], ["Pd", "2g", 0, 0.5, 0.6304], ["Zn", "1c", 0.5, 0.5, 0.5], ["Zn", "2g", 0, 0.5, 0.8725], ["Ga", "1d", 0, 0, 0.5]], "relaxed_in": "r²SCAN", "starting_structure": "a calculated one from the Alexandria database"}, "values": {"sites": {"La": {"Vzz_1e21_V_per_m2": -1.52, "asymmetry": 0.33, "isotope": "139La", "quadrupole_coupling_size_MHz": 7.58, "highest_NQR_line_MHz": 1.61}, "Pd1": {"Vzz_1e21_V_per_m2": 8.03, "asymmetry": 0.0, "isotope": "105Pd", "quadrupole_coupling_size_MHz": 128, "highest_NQR_line_MHz": 38.5}, "Pd2": {"Vzz_1e21_V_per_m2": 7.04, "asymmetry": 0.0, "isotope": "105Pd", "quadrupole_coupling_size_MHz": 112, "highest_NQR_line_MHz": 33.7}, "Pd3": {"Vzz_1e21_V_per_m2": 4.52, "asymmetry": 0.92, "isotope": "105Pd", "quadrupole_coupling_size_MHz": 72.2, "highest_NQR_line_MHz": 19.3}, "Zn1": {"Vzz_1e21_V_per_m2": 0.68, "asymmetry": 0.0, "isotope": "67Zn", "quadrupole_coupling_size_MHz": 2.02, "highest_NQR_line_MHz": 0.606}, "Zn2": {"Vzz_1e21_V_per_m2": -4.71, "asymmetry": 0.04, "isotope": "67Zn", "quadrupole_coupling_size_MHz": 13.9, "highest_NQR_line_MHz": 4.16}, "Ga": {"Vzz_1e21_V_per_m2": -2.64, "asymmetry": 0.0, "Vzz_axis": "along c", "isotope": "69Ga", "quadrupole_coupling_size_MHz": 10.9, "highest_NQR_line_MHz": 5.45}}}, "ground_state": {"method": "r²SCAN", "program": "our DFT code", "energy_above_hull_meV_per_atom": 29, "magnetic_order": "none"}, "notes_on_the_results": {"notes": ["By Löwdin's projections, Ga's p orbital along the axis of Vzz holds 0.83 electrons, and the two across it 0.85 each on average. These counts move charge from anions to cations, so they compare only between sites with like neighbours, and to about 0.03 electron. In our tests an imbalance of under 0.2 electron followed the gradient poorly.", "The gradient at Pd1, Pd2 and Pd3 is what is left of large parts that cancel. In our repeats of gradients over 0.3 × 10²¹ V/m² that passed our other checks, our DFT code's and VASP's sizes differed by over a quarter at 3 of 36 sites of Pd and 12 of 55 of Pt.", "At La, Pd1, Pd2, Pd3, Zn1 and Zn2, a coarser mesh of k-points may change the gradient by up to a quarter, or by 0.04 × 10²¹ V/m² where it is small.", "Where the asymmetry is near 1, Vzz's sign and axis say little."]}, "run_times": {"this_property": ["Our DFT code, r²SCAN single point with electric field gradients (10 atoms, 2,000 k-points): 28 s on 16 vCPUs (AMD EPYC).", "Our DFT code, r²SCAN single point with electric field gradients (10 atoms, 968 k-points): 90 s on 4 vCPUs (Intel Xeon).", "Our DFT code, r²SCAN single point (10 atoms, 432 k-points): 69 s on 4 vCPUs (Intel Xeon).", "Together these used 18 vCPU-minutes."]}}